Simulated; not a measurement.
{"formula": "K2AgU2Se6", "space_group": "C2/m", "property": "refractive index and optical absorption", "method": {"name": "r²SCAN+rVV10 by independent particles, moved to HSE06's gap, without excitons, local fields, phonons or spin–orbit coupling", "program": "dft", "known_error": "In our test on PbTe, whose gap spin–orbit coupling nearly closes, this method falsely made it a solar cell of 28% efficiency."}, "notes": ["Spin–orbit coupling, which is left out, splits a partly filled f shell, and may change the gap and this spectrum markedly.", "The onsets share the error of HSE06's gap. We have no test on such magnets, and in our tests on four magnetic dioxides of actinides HSE06 missed the measured gap by 0.3 eV on average.", "Coordinates of k are in the reciprocal axes of the conventional cell.", "The remaining notes are on the crystal's structure and ground state.", "A partly filled 5f shell has several states in r²SCAN, and a calculation can end in one that is up to 0.1 eV per atom above the lowest, with another gap and another ranking of the magnetic orders.", "The ground state's moments on uranium are the spins alone, without the orbital moments that spin–orbit coupling brings. The real moments on uranium, and their order, may be quite different, or they may vanish.", "r²SCAN puts the filled 5f levels of uranium too high and the empty ones too low, so the real gap may be much wider than r²SCAN's.", "The ground state's two gaps alone don't show whether spin–orbit coupling has inverted the bands.", "With spin–orbit coupling a gap in r²SCAN+rVV10 is usually too narrow, unless the bands are inverted, so it needn't be nearer the real one than the gap without.", "r²SCAN+rVV10 can choose the wrong magnetic order, or give one to a crystal that really has none."], "caution": "Some of these results are doubtful; see the notes after them.", "values": {"refractive_index_at_long_wavelengths": 3.21, "electronic_permittivity": 10.3, "refractive_index_at_589_nm": 2.66, "refractive_index_at_589_nm_by_polarisation": {"nearly perpendicular to the ab plane": 2.51, "at 5° from b": 2.72, "at 8° from a": 2.74}, "birefringence_at_long_wavelengths": 1.771, "birefringence_at_589_nm": 0.234, "abbe_number": null, "onset_of_direct_absorption_at_1_per_μm_eV": 0.48, "onset_above_band_gap_eV": 0.01, "onset_of_direct_absorption_at_10_per_μm_eV": 0.76, "direct_absorption_at_589_nm_per_μm": 7.4, "efficiency_of_an_ideal_solar_cell_0.5_μm_thick_by_direct_absorption_percent": 12.3}, "structure": {"cell": {"a": 7.062, "b": 12.396, "c": 7.958, "beta": 105.92}, "sites": [["K", "4g", 0, 0.1569, 0], ["Ag", "2c", 0, 0, 0.5], ["U", "4h", 0, 0.335, 0.5], ["Se", "4i", 0.286, 0, 0.2961], ["Se", "8j", 0.24, 0.1759, 0.7054]], "relaxed_in": "r²SCAN+rVV10", "starting_structure": "a calculated one from the Alexandria database"}, "ground_state": {"method": "r²SCAN+rVV10", "program": "dft", "energy_above_hull_meV_per_atom": 50, "magnetic_order": "ferromagnetic", "kind_of_order_is_decided_in_this_method": false}, "notes_on_the_results": {"notes": ["Spin–orbit coupling takes much of r²SCAN+rVV10's gap, so this spectrum, which lacks it, may be far from the real one.", "Every transition is moved up by 0.31 eV, which makes the least direct gap 0.48 eV, as in HSE06. That is also its band gap, to within 0.02 eV.", "The transition across r²SCAN+rVV10's least direct gap, at the zone-boundary point k = (0, 1, 0.5), is weak: its Kane energy 2|p|²/m is 0.21 eV, as a mean over polarisations. No transition at that point up to 3.0 eV higher has a mean Kane energy of 1 eV.", "Some polarisation reaches 1 per μm at 0.48 eV, and at 1.54 eV all of them do, a spread of 1.06 eV. The first polarisation lies nearly perpendicular to the ac plane and the last nearly perpendicular to the ab plane, 89° apart. In between, the strongest absorption falls back to 1.6 per μm, at 1.24 eV.", "Up to 7 eV, the mean ε₂, smoothed by 0.1 eV, has 6 peaks, of which the lowest in energy and the most prominent are 8.1 at 0.6 eV, 3.8 at 1.6 eV, 5.8 at 4.8 eV and 5.6 at 6.3 eV.", "Light of 589 nm lies above the direct gap, so the index there is the real part of a complex one, which we haven't tested and which can change fast with the wavelength. The mean index rises by 0.3058 from 656 to 486 nm, for an Abbe number of 5.4, which doesn't count, since the crystal absorbs at or near those wavelengths.", "Sunlight (AM1.5G) offers 66.8 mA/cm² above the band gap of 0.47 eV, of which a film 500 nm thick on a mirror, with no reflection at its front, absorbs 61.3. With only the radiative loss of a perfect absorber with that gap, a film's efficiency would be 12.3%. That is as uncertain as the absorption near the edge.", "The shift exceeds the gap that it corrects, so the strength of the absorption near the edge is uncertain. Where that absorption is strong, the index is uncertain too, even at long wavelengths. In a magnet one shift for all transitions is crude, and those within an ion's own shell, which colour many such crystals, are missing. Its magnetic order, with its orbitals, has less symmetry than the given structure, and so adds to any difference between polarisations. Domains, or warmth, would average that part out. With uranium, spin–orbit coupling could lower the edge by anything from almost nothing to about 1.2 eV, and no value from this spectrum is corrected for that. If p, d or f levels of uranium form a band edge, spin–orbit coupling mixes them, which can brighten a weak or forbidden transition, though not one that parity forbids, and can shrink the spread between polarisations. r²SCAN+rVV10 misplaces the f levels of uranium, so the transitions from or to them are unreliable.", "The remaining notes are on the crystal's structure and ground state.", "The magnetic order is undecided, since an order that lay near or below parallel spins in rougher runs has no final run on this structure."]}, "run_times": {"this_property": ["HSE06 single point with band energies, 3 runs (11 atoms, 3×3×3 k-mesh, spin-polarised): from 12 min to 16 min (both of those: bands at 9 k-points) on 16 vCPUs (Intel Xeon), summing to 41 min.", "PBEsol+U single point, with its SCF unconverged (11 atoms, 8 k-points, spin-polarised): 1.8 min on 4 vCPUs (Intel Xeon).", "PBEsol+U single point, 2 runs (11 atoms, 8 k-points, spin-polarised): 8 s to 4.9 min each on 4 vCPUs.", "PBEsol+U search for the lowest filling of the orbitals (11 atoms, 8 k-points, spin-polarised, light settings): 2.2 min on 4 vCPUs (AMD EPYC).", "r²SCAN+rVV10 single point with independent-particle optics, 2 runs (11 atoms, 140 k-points, spin-polarised): 2.5 min (1 k-point for the optics, 39 empty bands) and 33 min (83 empty bands, k·p interpolation between the k-points) on 16 vCPUs (Intel Xeon).", "Together these used 21 vCPU-hours."]}}